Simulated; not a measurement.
{"material": "amorphous Fe₇₃B₂₇", "nominal_atomic_percent": {"B": 27.0, "Fe": 73.0}, "how_its_cells_were_made": "The learned potential PET-OMat-S 1.0 cooled 4 melts of about 100 atoms (starting temperature 2400 to 2600 K) at 67 to 73 K/ps, with its pressure corrected to DFT's, to 45% of their starting temperature, and then to 300 K in a few ps. VASP, in r²SCAN at one k-point, with collinear spin from a ferromagnetic start, then relaxed each glass's atoms and volume at 0 K. So fast a quench leaves more disorder than a real glass has, and the composition may really crystallise or unmix.", "cell": "Number 3 of 4. One cell's values scatter about the glass's.", "atoms_in_the_cell": {"B": 26, "Fe": 71}, "structure": {"method": "A learned potential's quench, relaxed in r²SCAN by VASP.", "cubic_cell_side_angstrom": 9.926, "positions_angstrom": {"B": [[4.21, 5.93, 0.06], [4.58, 5.76, 4.07], [1.96, 4.14, 0.23], [7.56, 3.21, 4.05], [3.48, 8.36, 5.01], [8.81, 2.41, 4.83], [6.3, 7.67, 7.24], [5.42, 4.97, 2.76], [4.26, 1.37, 6.7], [1.66, 6.73, 8.38], [6.46, 8.19, 1.15], [8.81, 5.9, 8.27], [0.37, 1.79, 2.43], [6.08, 0.83, 3.03], [0.66, 6.85, 5.48], [4.71, 2.22, 0.8], [0.43, 6.75, 1.36], [1.22, 3.71, 8.46], [5.25, 9.31, 2.23], [6.89, 3.32, 8.32], [1.76, 7.2, 2.44], [2.04, 0.87, 9.83], [1.15, 9.61, 8.95], [1.26, 1.21, 6.24], [9.38, 5.19, 1.62], [9.42, 9.89, 8.62]], "Fe": [[9.07, 8.61, 4.86], [3.77, 6.2, 2.15], [9.79, 8.74, 2.29], [7.97, 8.94, 7.65], [1.44, 4.78, 4.95], [7.34, 1.01, 4.6], [4.07, 4.08, 1.17], [7.59, 4.73, 2.6], [2.9, 0.47, 5.19], [7.89, 1.45, 8.92], [5.31, 1.71, 8.76], [2.92, 4.99, 8.39], [2.65, 2.92, 6.62], [5.1, 9.57, 4.37], [2.51, 7.2, 6.51], [3.42, 8.61, 2.87], [0.14, 0.8, 4.42], [1.88, 2.43, 4.08], [8.95, 0.97, 6.6], [6.27, 0.83, 6.75], [6.82, 5.39, 7.17], [6.21, 0.71, 1.01], [9.73, 3.6, 3.28], [2.72, 0.64, 7.77], [3.8, 5.05, 5.99], [3.59, 3.99, 3.59], [1.56, 4.92, 2.2], [7.36, 2.94, 6.27], [9.93, 7.81, 9.26], [6.02, 5.92, 1.03], [1.83, 8.74, 0.87], [8.17, 1.72, 2.3], [7.12, 7.14, 9.11], [4.44, 9.05, 6.8], [5.89, 2.9, 2.71], [5.4, 4.53, 9.07], [6.86, 8.66, 5.54], [6.75, 3.02, 0.55], [7.43, 9.07, 2.93], [0.29, 3.02, 6.09], [8.2, 7.01, 1.55], [8.09, 9.25, 0.32], [0.71, 5.43, 7.15], [1.82, 0.36, 2.66], [0.75, 9.08, 6.85], [2.84, 8.39, 8.67], [4.67, 6.72, 8.1], [0.67, 1.72, 8.34], [4.03, 1.38, 2.74], [3.86, 0.31, 0.55], [8.72, 4.74, 5.26], [5.71, 7.33, 3.07], [6.07, 4.52, 4.79], [9.01, 3.71, 8.02], [9.82, 6.37, 3.52], [2.12, 2.45, 1.46], [7.9, 4.9, 9.79], [9.66, 3.21, 0.77], [0.37, 5.4, 9.62], [3.1, 2.64, 9.15], [2.33, 6.49, 0.35], [5.05, 3.36, 7.07], [5.81, 9.19, 8.86], [4.91, 2.23, 4.9], [5.11, 7.01, 5.61], [7.51, 6.6, 4.4], [8.69, 6.94, 6.59], [1.41, 8.52, 4.35], [4.54, 7.95, 0.58], [0.11, 0.7, 0.65], [2.69, 6.54, 4.21]]}}, "density": {"method": "The volume that VASP's r²SCAN gave after the learned potential's quench.", "known_error": "Against 31 measured amorphous metals it was 3% high on average, and its root-mean-square error in a change was 9%.", "g_per_cm3": 7.21}}